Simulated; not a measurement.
{"formula": "Ca2ZrSi4O12", "space_group": "P2_1/m", "property": "large polarons", "method": {"name": "r²SCAN, by Fröhlich's model and Feynman's solution of it, from the band masses, the Born charges and the vibrations at Γ", "program": "dft", "known_error": "In our tests on six simple semiconductors and halides, the electrons' coupling lay within 20% of the value that follows from measurements in five (listed by Devreese, arXiv:cond-mat/0004497) and was half of it in CuCl (whose measured phonon we took from memory), and holes, edges of d or f bands and compounds of Pb, Bi or Po weren't tested."}, "notes": ["Masses are in electron masses, at the polar phonons' energy from each band edge, and α is the Fröhlich coupling. The model leaves out short-range forces, which can trap a carrier whatever its α.", "Here k is in the reciprocal vectors of the cell that is given.", "The remaining notes are on the crystal's structure and ground state.", "The gap in r²SCAN is typically 20 to 30% too narrow, by our tests."], "caution": "Some of these results are doubtful; see the notes after them.", "structure": {"cell": {"a": 5.329, "b": 13.697, "c": 7.416, "beta": 109.05}, "sites": [["Ca", "2a", 0, 0, 0], ["Ca", "2e", 0.1673, 0.25, 0.3132], ["Zr", "2c", 0, 0, 0.5], ["Si", "4f", 0.4315, 0.6401, 0.8846], ["Si", "4f", 0.4338, 0.6381, 0.3199], ["O", "2e", 0.6301, 0.25, 0.6309], ["O", "2e", 0.6943, 0.25, 0.1917], ["O", "4f", 0.209, 0.5667, 0.3437], ["O", "4f", 0.2147, 0.5636, 0.7586], ["O", "4f", 0.2655, 0.1193, 0.5448], ["O", "4f", 0.2744, 0.1327, 0.1201], ["O", "4f", 0.402, 0.6266, 0.0952]], "relaxed_in": "r²SCAN", "starting_structure": "a calculated one from the Materials Project"}, "values": {"electron_frohlich_coupling": 3.6, "electron_polaron_binding_meV": 241, "electron_polaron_mass_m_e": 1.9, "hole_frohlich_coupling": 9.51, "hole_polaron_binding_meV": null, "hole_polaron_mass_m_e": null, "mean_longitudinal_polar_phonon_meV": 63}, "ground_state": {"method": "r²SCAN", "program": "dft", "energy_above_hull_meV_per_atom": 12, "magnetic_order": "none"}, "notes_on_the_results": {"notes": ["ε∞ is 2.80 and ε₀ is 9.77, and 1/ε∞ − 1/ε₀, as a mean over directions, is 0.254. The longitudinal polar modes that screen most lie between 22 and 145 meV. One mean stands for them only roughly.", "Electrons, at Γ: the conductivity mass is 0.82, and α uses ⟨√m⟩² = 0.83. Summed over the polar modes, α is 3.60, and with a mean phonon of 63 meV the length √(ħ/2mω) is 8.5 Å. The polaron is bound by 241 meV, and its mass is 1.9. Another valley at the zone-boundary point k = (0.5, 0, −0.5), 0.07 eV further from the gap, is left out.", "Holes, at the zone-boundary point k = (0, 0, 0.5): the conductivity mass is 4.2, and α uses ⟨√m⟩² = 5.8. Summed over the polar modes, α is 9.51, and with a mean phonon of 64 meV the length √(ħ/2mω) is 3.2 Å. The polaron is bound by 794 meV, and its mass is 1600. With the band's anisotropy, the coupling is taken to add to the polaron's mass as α = 12.71 would in a round band. By direction and band, the masses run from about 2.0 to 13 or more, so one mass stands for them only roughly. The polaron's binding and mass count as no value, since so strongly coupled a carrier may well trap itself and hop, which a large polaron's model doesn't describe."]}, "run_times": {"this_property": ["r²SCAN DFPT Γ-point phonons, permittivity and Born charges with their ground state (38 atoms, 20 k-points, further k-points of its own for the field's response): 2.2 min on 16 vCPUs (AMD EPYC).", "r²SCAN single point with band energies, 5 runs (38 atoms, 20 k-points): from 10 s (bands at 5 k-points) to 47 s (bands at 105 k-points) on 16 vCPUs (AMD EPYC), summing to 2.0 min.", "Together these used 67 vCPU-minutes."]}}